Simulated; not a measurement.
{"formula": "Rb2Sb4S7", "space_group": "P-1", "property": "refractive index and optical absorption", "method": {"name": "r²SCAN+rVV10 by independent particles, moved to HSE06's gap, without excitons, local fields, phonons or spin–orbit coupling", "program": "dft", "known_error": "In our tests on 54 crystals with direct gaps over 1.2 eV, it missed the refractive index measured below the gap by 3% on average, while Abbe numbers were about a quarter too high, and absorption near the edge was often only half the measured."}, "notes": ["If p, d or f levels of Sb form a band edge, spin–orbit coupling mixes them, which can brighten a weak or forbidden transition, though not one that parity forbids, and can shrink the spread between polarisations.", "The onsets share the error of HSE06's gap. In our tests on 150 semiconductors to which it gave 1 to 4 eV, HSE06 missed the measured gap by 0.3 eV on average, and was up to about 1 eV too narrow in ionic ones.", "Coordinates of k are in the reciprocal axes of the conventional cell.", "The remaining notes are on the crystal's structure and ground state.", "The gap in r²SCAN+rVV10 is typically 20 to 30% too narrow, by our tests."], "caution": "Some of these results are doubtful; see the notes after them.", "structure": {"cell": {"a": 7.879, "b": 9.524, "c": 11.21, "alpha": 83.46, "beta": 84.52, "gamma": 70.67}, "sites": [["Rb", "2i", 0.1183, 0.216, 0.4504], ["Rb", "2i", 0.2333, 0.7986, 0.8772], ["Sb", "2i", -0.014, 0.3047, 0.7675], ["Sb", "2i", 0.2392, 0.3417, 0.0379], ["Sb", "2i", 0.3553, 0.9157, 0.1713], ["Sb", "2i", 0.4607, 0.4752, 0.662], ["S", "2i", 0.0366, 0.5552, 0.8379], ["S", "2i", 0.0682, 0.9473, 0.2857], ["S", "2i", 0.1372, 0.1546, 0.9482], ["S", "2i", 0.2741, 0.5248, 0.4674], ["S", "2i", 0.3215, 0.6042, 0.1445], ["S", "2i", 0.3879, 0.1554, 0.2121], ["S", "2i", 0.453, 0.2177, 0.6617]], "relaxed_in": "r²SCAN+rVV10", "starting_structure": "a calculated one from the Materials Project"}, "values": {"refractive_index_at_long_wavelengths": 2.53, "electronic_permittivity": 6.41, "refractive_index_at_589_nm": 2.79, "refractive_index_at_589_nm_by_polarisation": {"at 48° from c": 2.48, "at 8° from b": 2.86, "at 44° from c": 2.99}, "birefringence_at_long_wavelengths": 0.36, "birefringence_at_589_nm": 0.504, "abbe_number": 6.7, "onset_of_direct_absorption_at_1_per_μm_eV": 2.84, "onset_above_band_gap_eV": 0.09, "onset_of_direct_absorption_at_10_per_μm_eV": 3.07, "direct_absorption_at_589_nm_per_μm": 0, "efficiency_of_an_ideal_solar_cell_0.5_μm_thick_by_direct_absorption_percent": 6.5}, "ground_state": {"method": "r²SCAN+rVV10", "program": "dft", "energy_above_hull_meV_per_atom": 14, "magnetic_order": "none"}, "notes_on_the_results": {"notes": ["Every transition is moved up by 0.51 eV, which makes the least direct gap 2.77 eV, as in HSE06. That is also its band gap, to within 0.02 eV.", "The transition across r²SCAN+rVV10's least direct gap, at a point near k = (0.48, 0.39, 0.49), is weak: its Kane energy 2|p|²/m is 0.01 eV, as a mean over polarisations. The first transition at that point whose mean Kane energy is 1 eV or more lies 0.72 eV higher.", "Some polarisation reaches 1 per μm at 2.81 eV, and at 2.92 eV all of them do, a spread of 0.11 eV. The first polarisation lies at 38° from a and the last at 5° from b, 81° apart.", "Up to 10 eV, the mean ε₂, smoothed, has a peak of 10 at 4.5 eV.", "Sunlight (AM1.5G) offers 3.5 mA/cm² above the band gap of 2.75 eV, of which a film 500 nm thick on a mirror, with no reflection at its front, absorbs 2.9. With only the radiative loss of a perfect absorber with that gap, a film's efficiency would be 6.5%.", "Spin–orbit coupling, which is left out, narrows the least direct gap by 0.06 eV, and may move the onsets by as much. The Abbe number would be lower, with the edge so near to blue light.", "The remaining notes are on the crystal's structure and ground state.", "The crystal lies 14 meV per atom above another structure of this formula, one built by analogy with a form of K₂Sb₄S₇, in space group C2/c."]}, "run_times": {"this_property": ["HSE06 single point with band energies (26 atoms, 12 k-points, bands at 9 k-points): 85 s on 32 vCPUs (Intel Xeon).", "r²SCAN+rVV10 single point with independent-particle optics, 2 runs (26 atoms, 24 k-points): 33 s (1 k-point for the optics, 49 empty bands) and 24 min (137 empty bands) on 16 vCPUs (AMD EPYC).", "Together these used 7.3 vCPU-hours."]}}